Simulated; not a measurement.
{"formula": "Li", "space_group": "Im-3m", "property": "the elastic constants, and the bulk, shear and Young's moduli", "method": {"name": "small strains, starting from the crystal as relaxed in rVV10", "program": "VASP 6.6.1", "run_in": "rVV10", "as_run": ["VASP strained the relaxed crystal, in rVV10."], "in_general": "The cell is strained slightly along each independent direction, its atoms are relaxed, and the elastic constants are read from the stresses, in the ground state's own method and magnetic order. The moduli are Hill's means for a dense polycrystal at 0 K. They say how a perfect crystal gives at first, and nothing of when it yields or breaks. Our DFT code, VASP or ABINIT gives the forces and stresses, and our own scripts fit the constants to them. Outside our DFT code they also relax the atoms, and they correct VASP's stress for its cutoff."}, "notes": ["VASP strained the relaxed crystal, in rVV10."], "caution": "Some of these results are doubtful; see the notes after them.", "values": {"bulk_modulus_in_GPa": 14, "shear_modulus_in_GPa": 4.4, "Young's_modulus_in_GPa": 12}, "structure": {"cell": {"a": 3.407}, "sites": [["Li", "2a", 0, 0, 0]], "relaxed_in": "rVV10", "starting_structure": "a measured one from the Crystallography Open Database"}, "notes_on_the_results": {"notes": ["Elastic constants in GPa (atoms relaxed under strains of about 2%): C₁₁ = 15.4, C₁₂ = 13.9, C₄₄ = 11.5.", "A polycrystal, by Hill's mean: bulk modulus 14.4 GPa, shear modulus 4.4 GPa, Young's modulus 12.1 GPa, Poisson's ratio 0.36. The crystal is so anisotropic that the mean is only a rough guide, since Reuss's and Voigt's bounds put the shear modulus between 1.7 and 7.2 GPa."]}, "run_times": {"this_calculation": ["The learned potential PET-OMat, finite-difference Hessian to precondition DFT's relaxation, 2 runs (1 atom): 1 s each on 4 vCPUs (AMD EPYC).", "VASP, rVV10 relaxation in a fixed cell for the elastic constants, 2 runs (1 atom, 28×28×28 k-mesh, 1 step): 73 to 80 s each on 4 vCPUs (AMD EPYC).", "Together these used 10 vCPU-minutes."]}}